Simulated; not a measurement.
{"formula": "Ag2TeS3", "space_group": "Cc", "property": "Seebeck coefficient against doping and temperature", "of": {"carriers": "holes"}, "method": {"name": "Boltzmann equation at a constant relaxation time, on r²SCAN's bands with spin–orbit coupling", "program": "The DFT code and BoltzTraP2 26.3.1"}, "notes": ["BoltzTraP2 interpolated the bands from 344 k-points that symmetry leaves distinct, and misses further points near the edges by about 1 meV.", "Each mass is that of one parabolic band with as many holes and the same conductivity or Seebeck coefficient.", "The values without an axis are for grains of all orientations side by side. In so low a symmetry the axes are the conductivity's principal ones, which are found anew at each doping and temperature.", "While one sign of carrier conducts, the coefficient depends on how the relaxation time changes with energy, and not on its length. The second set of values has scattering in proportion to the density of states, which in doped crystals missed measurements by more, nearly always falling short, and sometimes had the wrong sign.", "Doping only moves the Fermi level in the static crystal's bands, which is crude at 10²¹ per cm³. Phonon drag and polarons are left out, and whether the crystal can be so doped or so heated isn't calculated.", "The remaining notes are on the crystal's structure and ground state.", "r²SCAN puts Cu's and Ag's filled d levels too high, so such a compound's gap is typically 0.6 to 1.1 eV too narrow, and can close."], "caution": "Some of these results are doubtful; see the notes after them.", "values": {"net_doping_per_cm3": [1e+18, 1e+19, 1e+20, 1e+21], "seebeck_coefficient_microvolt_per_K": {"300 K": [628, 430, 239, 94], "600 K": [732, 534, 338, 158], "900 K": [782, 589, 392, 203]}, "seebeck_coefficient_with_scattering_by_density_of_states_microvolt_per_K": {"300 K": [558, 361, 168, 28], "600 K": [657, 459, 264, 94], "900 K": [708, 524, 328, 147]}, "seebeck_coefficient_by_axis_microvolt_per_K": {"best conducting": {"300 K": [633, 436, 248, 110], "600 K": [747, 549, 353, 170], "900 K": [792, 597, 399, 206]}, "second": {"300 K": [603, 405, 210, 49], "600 K": [696, 498, 302, 130], "900 K": [766, 576, 379, 203]}, "third": {"300 K": [690, 492, 297, 115], "600 K": [753, 555, 357, 161], "900 K": [780, 590, 392, 196]}}, "conductivity_over_relaxation_time_1e18_per_ohm_m_s": {"300 K": [0.014, 0.14, 1.4, 10], "600 K": [0.01, 0.1, 0.99, 8.4], "900 K": [0.008, 0.08, 0.79, 7.1]}, "conductivity_over_relaxation_time_by_axis_1e18_per_ohm_m_s": {"best conducting": {"300 K": [0.019, 0.19, 1.8, 15], "600 K": [0.015, 0.15, 1.5, 13], "900 K": [0.012, 0.12, 1.2, 11]}, "second": {"300 K": [0.018, 0.18, 1.7, 9.0], "600 K": [0.01, 0.099, 0.95, 6.6], "900 K": [0.007, 0.069, 0.68, 5.7]}, "third": {"300 K": [0.0057, 0.057, 0.6, 6.6], "600 K": [0.0057, 0.057, 0.57, 5.3], "900 K": [0.0047, 0.047, 0.47, 4.3]}}, "undoped_seebeck_coefficient_microvolt_per_K": {"900 K": -426}, "undoped_seebeck_coefficient_with_scattering_by_density_of_states_microvolt_per_K": {"900 K": -686}, "undoped_seebeck_coefficient_by_axis_microvolt_per_K": {"best conducting": {"900 K": -559}, "second": {"900 K": -295}, "third": {"900 K": -404}}, "undoped_conductivity_over_relaxation_time_1e18_per_ohm_m_s": {"900 K": 0.00092}, "undoped_conductivity_over_relaxation_time_by_axis_1e18_per_ohm_m_s": {"best conducting": {"900 K": 0.001}, "second": {"900 K": 0.00093}, "third": {"900 K": 0.00078}}, "undoped_carriers_of_each_sign_per_cm3": {"900 K": 3.2e+16}, "fermi_level_below_the_valence_band_top_eV": {"300 K": [-0.13, -0.07, 0.0, 0.1], "600 K": [-0.32, -0.2, -0.08, 0.06], "900 K": [-0.54, -0.36, -0.18, 0.02]}, "conductivity_mass_in_electron_masses": {"300 K": [2.0, 2.0, 2.0, 2.7], "600 K": [2.8, 2.8, 2.8, 3.4], "900 K": [3.5, 3.5, 3.6, 4.0]}, "seebeck_mass_in_electron_masses": {"300 K": [2.8, 2.8, 2.9, 3.3], "600 K": [3.2, 3.2, 3.2, 3.3], "900 K": [3.3, 3.3, 3.3, 3.3]}, "highest_power_factor_over_relaxation_time_1e10_W_per_m_K2_s": {"300 K": 10, "600 K": 21, "900 K": 29}, "doping_at_that_power_factor_per_cm3": {"300 K": 4e+20, "600 K": 9e+20, "900 K": 1e+21}, "seebeck_coefficient_at_that_power_factor_microvolt_per_K": {"300 K": 137, "600 K": 166, "900 K": 203}, "gap_of_these_bands_eV": 1.52}, "structure": {"cell": {"a": 6.832, "b": 11.562, "c": 7.987, "beta": 115.79}, "sites": [["Ag", "4a", 0, 0.0499, 0], ["Ag", "4a", 0.004, 0.2808, 0.455], ["Te", "4a", 0.0149, 0.3954, 0.9857], ["S", "4a", 0.2308, 0.2287, 0.1007], ["S", "4a", 0.2598, 0.4601, 0.6801], ["S", "4a", 0.281, 0.128, 0.6375]], "relaxed_in": "r²SCAN", "starting_structure": "a measured one from the Crystallography Open Database"}, "ground_state": {"method": "r²SCAN", "program": "dft", "energy_above_hull_meV_per_atom": 0, "magnetic_order": "none"}, "notes_on_the_results": {"notes": ["The bands have a gap of 1.52 eV, against a gap of 1.58 eV without spin–orbit coupling.", "Within 0.3 eV of their top, the valence bands have maxima at Γ (one valley), at a point near k = (0.12, 0.99, −0.25) (2 valleys, with one spin, 0.06 eV lower), at a point near k = (0.1, 0.99, −0.23) (2 valleys, with one spin, 0.09 eV lower), at Γ (one valley, with one spin, 0.19 eV lower) and further off at other points. Here k is in the reciprocal axes of the conventional cell. Valleys with a barrier of under 15 meV between them count as one. Where the coupling parts the spins, a valley that is named for a point may lie beside it.", "At 900 K and light doping, the undoped crystal's own electrons and holes shrink the second set's values, which then hang on the gap.", "The undoped values hang on the gap, and the coefficient above all on the assumption that electrons and holes have the same relaxation time. At 900 K they hold only for a perfect crystal, since a real one's defects can outnumber so few carriers. At 300 and 600 K the gap is too wide for the sums to give them.", "The highest power factor is sought among the dopings of 10¹⁷ to 10²¹ per cm³ that give the coefficient the carriers' own sign, and leave the Fermi level within 0.5 eV of the gap. At 900 K it is still rising at one of those limits."], "on_the_method": {"known_error": "In our only tests with gaps over 1 eV in r²SCAN, on three oxides and TiCoSb, whose gaps reach 2.2 eV, it fell short of all 14 measured coefficients, typically by a third."}}, "run_times": {"this_property": ["r²SCAN+SOC single point with band energies, 3 runs (12 atoms, 36 k-points): from 38 s (bands at 42 k-points) to 2.1 min (bands at 202 k-points) on 16 vCPUs (AMD EPYC), summing to 4.2 min.", "BoltzTraP2, band interpolation and Boltzmann transport (12 atoms, 22 bands, 344 irreducible k-points): 8 s on 4 vCPUs (AMD EPYC).", "BoltzTraP2, band interpolation and search for valleys (12 atoms, 22 bands, 344 irreducible k-points): 4 s on 4 vCPUs (AMD EPYC).", "Together these used 69 vCPU-minutes."]}}